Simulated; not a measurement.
{"formula": "SiO2", "space_group": "Cmc2_1", "property": "shifts of the vibrations at Γ with pressure", "method": {"name": "harmonic modes at Γ, from force constants by perturbation theory in r²SCAN, in cells with 2% less and more volume, with the shape and atoms relaxed", "program": "The DFT code, with our own scripts for the modes and their slopes", "known_error": "In our tests on 14 insulators without moments, half of 62 measured slopes, all under 10 cm⁻¹ per GPa, were met within 0.4, and nine in ten within 1.1."}, "notes": ["A Grüneisen parameter is −d ln ν/d ln V, and a slope is that times the frequency over the bulk modulus, both at zero pressure and 0 K.", "Under 50 cm⁻¹ neither a Grüneisen parameter nor a slope counts as a value, since a small error in the forces can change them much.", "In our tests, two codes' Grüneisen parameters differed by up to 0.15 for lines above 170 cm⁻¹, and mostly by up to 0.4 for those from 90 to 150, and none under 90 was compared. For a line near 90 cm⁻¹ that pressure softens fast, they were −5.9 and −4.4.", "Polar modes are taken at their transverse frequencies.", "Wavevectors q are in the reciprocal axes of the conventional cell.", "The remaining notes are on the crystal's structure and ground state.", "The gap in r²SCAN is typically 20 to 30% too narrow, by our tests."], "caution": "Some of these results are doubtful; see the notes after them.", "values": {"highest_mode_slope_cm-1_per_GPa": 2.5, "highest_mode_gruneisen_parameter": 0.05, "least_gruneisen_parameter_of_modes_from_50_cm-1": -1.5, "modes": [{"frequency_cm-1": 5, "symmetry": "A2", "allowed_in": "Raman", "gruneisen_parameter": null, "slope_cm-1_per_GPa": null, "kinetic_energy_and_motion": "O 80%, Si 20%"}, {"frequency_cm-1": 24, "symmetry": "A2", "allowed_in": "Raman", "gruneisen_parameter": null, "slope_cm-1_per_GPa": null, "kinetic_energy_and_motion": "O 86%"}, {"frequency_cm-1": 35, "symmetry": "B1", "allowed_in": "Raman and infrared", "gruneisen_parameter": null, "slope_cm-1_per_GPa": null, "kinetic_energy_and_motion": "O 75%, Si 25%"}, {"frequency_cm-1": 65, "symmetry": "B1", "allowed_in": "Raman and infrared", "gruneisen_parameter": 0.7, "slope_cm-1_per_GPa": 1.7, "kinetic_energy_and_motion": "O 73%, Si 27%"}, {"frequency_cm-1": 79, "symmetry": "A1", "allowed_in": "Raman and infrared", "gruneisen_parameter": 0.4, "slope_cm-1_per_GPa": 1.1, "kinetic_energy_and_motion": "O 71%, Si 29%"}, {"frequency_cm-1": 82, "symmetry": "A1", "allowed_in": "Raman and infrared", "gruneisen_parameter": 1.4, "slope_cm-1_per_GPa": 4.6, "kinetic_energy_and_motion": "O 66%, Si 34%"}, {"frequency_cm-1": 88, "symmetry": "A2", "allowed_in": "Raman", "gruneisen_parameter": 1.9, "slope_cm-1_per_GPa": 6.4, "kinetic_energy_and_motion": "O 77%, Si 23%"}, {"frequency_cm-1": 89, "symmetry": "B2", "allowed_in": "Raman and infrared", "gruneisen_parameter": 0.6, "slope_cm-1_per_GPa": 2.2, "kinetic_energy_and_motion": "O 63%, Si 37%"}, {"frequency_cm-1": 97, "symmetry": "B2", "allowed_in": "Raman and infrared", "gruneisen_parameter": -1.5, "slope_cm-1_per_GPa": -5.6, "kinetic_energy_and_motion": "O 80%, Si 20%"}, {"frequency_cm-1": 112, "symmetry": "A1", "allowed_in": "Raman and infrared", "gruneisen_parameter": 2.1, "slope_cm-1_per_GPa": 9.2, "kinetic_energy_and_motion": "O 62%, Si 38%"}, {"frequency_cm-1": 113, "symmetry": "B1", "allowed_in": "Raman and infrared", "gruneisen_parameter": -0.4, "slope_cm-1_per_GPa": -1.6, "kinetic_energy_and_motion": "O 75%, Si 25%"}, {"frequency_cm-1": 137, "symmetry": "A2", "allowed_in": "Raman", "gruneisen_parameter": -0.4, "slope_cm-1_per_GPa": -2.1, "kinetic_energy_and_motion": "O 80%, Si 20%"}, {"frequency_cm-1": 139, "symmetry": "B2", "allowed_in": "Raman and infrared", "gruneisen_parameter": 2.1, "slope_cm-1_per_GPa": 11.5, "kinetic_energy_and_motion": "O 87%"}, {"frequency_cm-1": 140, "symmetry": "A1", "allowed_in": "Raman and infrared", "gruneisen_parameter": 2.1, "slope_cm-1_per_GPa": 11.2, "kinetic_energy_and_motion": "O 87%"}, {"frequency_cm-1": 145, "symmetry": "B1", "allowed_in": "Raman and infrared", "gruneisen_parameter": 0.8, "slope_cm-1_per_GPa": 4.2, "kinetic_energy_and_motion": "O 91%"}, {"frequency_cm-1": 165, "symmetry": "A2", "allowed_in": "Raman", "gruneisen_parameter": -0.3, "slope_cm-1_per_GPa": -2.2, "kinetic_energy_and_motion": "O 80%, Si 20%"}, {"frequency_cm-1": 192, "symmetry": "B1", "allowed_in": "Raman and infrared", "gruneisen_parameter": 0.28, "slope_cm-1_per_GPa": 2.1, "kinetic_energy_and_motion": "O 73%, Si 27%"}, {"frequency_cm-1": 197, "symmetry": "B2", "allowed_in": "Raman and infrared", "gruneisen_parameter": 0.34, "slope_cm-1_per_GPa": 2.6, "kinetic_energy_and_motion": "O 72%, Si 28%"}, {"frequency_cm-1": 206, "symmetry": "A1", "allowed_in": "Raman and infrared", "gruneisen_parameter": 3.16, "slope_cm-1_per_GPa": 25.4, "kinetic_energy_and_motion": "O 88%"}, {"frequency_cm-1": 223, "symmetry": "A1", "allowed_in": "Raman and infrared", "gruneisen_parameter": -0.14, "slope_cm-1_per_GPa": -1.3, "kinetic_energy_and_motion": "O 85%, Si 15%"}, {"frequency_cm-1": 236, "symmetry": "A2", "allowed_in": "Raman", "gruneisen_parameter": 0.86, "slope_cm-1_per_GPa": 7.9, "kinetic_energy_and_motion": "O 70%, Si 30%"}, {"frequency_cm-1": 251, "symmetry": "B1", "allowed_in": "Raman and infrared", "gruneisen_parameter": 1.09, "slope_cm-1_per_GPa": 10.7, "kinetic_energy_and_motion": "O 84%, Si 16%"}, {"frequency_cm-1": 252, "symmetry": "A2", "allowed_in": "Raman", "gruneisen_parameter": 0.34, "slope_cm-1_per_GPa": 3.3, "kinetic_energy_and_motion": "O 72%, Si 28%"}, {"frequency_cm-1": 256, "symmetry": "B2", "allowed_in": "Raman and infrared", "gruneisen_parameter": 0.14, "slope_cm-1_per_GPa": 1.4, "kinetic_energy_and_motion": "O 87%"}, {"frequency_cm-1": 259, "symmetry": "A1", "allowed_in": "Raman and infrared", "gruneisen_parameter": 3.09, "slope_cm-1_per_GPa": 31.0, "kinetic_energy_and_motion": "O 86%"}, {"frequency_cm-1": 270, "symmetry": "B2", "allowed_in": "Raman and infrared", "gruneisen_parameter": -0.05, "slope_cm-1_per_GPa": -0.5, "kinetic_energy_and_motion": "O 60%, Si 40%"}, {"frequency_cm-1": 272, "symmetry": "B1", "allowed_in": "Raman and infrared", "gruneisen_parameter": 0.15, "slope_cm-1_per_GPa": 1.5, "kinetic_energy_and_motion": "O 95%"}, {"frequency_cm-1": 284, "symmetry": "A2", "allowed_in": "Raman", "gruneisen_parameter": 0.31, "slope_cm-1_per_GPa": 3.5, "kinetic_energy_and_motion": "O 91%"}, {"frequency_cm-1": 286, "symmetry": "A1", "allowed_in": "Raman and infrared", "gruneisen_parameter": -0.06, "slope_cm-1_per_GPa": -0.7, "kinetic_energy_and_motion": "O 70%, Si 30%"}, {"frequency_cm-1": 293, "symmetry": "B2", "allowed_in": "Raman and infrared", "gruneisen_parameter": -0.22, "slope_cm-1_per_GPa": -2.5, "kinetic_energy_and_motion": "O 82%, Si 18%"}, {"frequency_cm-1": 299, "symmetry": "B1", "allowed_in": "Raman and infrared", "gruneisen_parameter": 0.99, "slope_cm-1_per_GPa": 11.5, "kinetic_energy_and_motion": "O 87%"}, {"frequency_cm-1": 328, "symmetry": "B2", "allowed_in": "Raman and infrared", "gruneisen_parameter": 0.38, "slope_cm-1_per_GPa": 4.9, "kinetic_energy_and_motion": "O 89%"}, {"frequency_cm-1": 333, "symmetry": "A2", "allowed_in": "Raman", "gruneisen_parameter": -0.23, "slope_cm-1_per_GPa": -3.0, "kinetic_energy_and_motion": "O 73%, Si 27%"}, {"frequency_cm-1": 336, "symmetry": "A1", "allowed_in": "Raman and infrared", "gruneisen_parameter": 1.06, "slope_cm-1_per_GPa": 13.9, "kinetic_energy_and_motion": "O 85%, Si 15%"}, {"frequency_cm-1": 342, "symmetry": "A2", "allowed_in": "Raman", "gruneisen_parameter": 0.16, "slope_cm-1_per_GPa": 2.1, "kinetic_energy_and_motion": "O 66%, Si 34%"}, {"frequency_cm-1": 345, "symmetry": "B1", "allowed_in": "Raman and infrared", "gruneisen_parameter": -0.09, "slope_cm-1_per_GPa": -1.2, "kinetic_energy_and_motion": "O 97%"}, {"frequency_cm-1": 356, "symmetry": "A1", "allowed_in": "Raman and infrared", "gruneisen_parameter": -0.11, "slope_cm-1_per_GPa": -1.5, "kinetic_energy_and_motion": "O 75%, Si 25%"}, {"frequency_cm-1": 363, "symmetry": "B2", "allowed_in": "Raman and infrared", "gruneisen_parameter": 0.2, "slope_cm-1_per_GPa": 2.8, "kinetic_energy_and_motion": "O 74%, Si 26%"}, {"frequency_cm-1": 371, "symmetry": "A2", "allowed_in": "Raman", "gruneisen_parameter": 0.16, "slope_cm-1_per_GPa": 2.3, "kinetic_energy_and_motion": "O 97%"}, {"frequency_cm-1": 385, "symmetry": "A1", "allowed_in": "Raman and infrared", "gruneisen_parameter": 0.1, "slope_cm-1_per_GPa": 1.5, "kinetic_energy_and_motion": "O 71%, Si 29%"}, {"frequency_cm-1": 387, "symmetry": "A2", "allowed_in": "Raman", "gruneisen_parameter": -0.09, "slope_cm-1_per_GPa": -1.4, "kinetic_energy_and_motion": "O 89%"}, {"frequency_cm-1": 393, "symmetry": "B2", "allowed_in": "Raman and infrared", "gruneisen_parameter": 0.49, "slope_cm-1_per_GPa": 7.4, "kinetic_energy_and_motion": "O 78%, Si 22%"}, {"frequency_cm-1": 398, "symmetry": "A2", "allowed_in": "Raman", "gruneisen_parameter": 0.84, "slope_cm-1_per_GPa": 13.0, "kinetic_energy_and_motion": "O 88%"}, {"frequency_cm-1": 398, "symmetry": "B1", "allowed_in": "Raman and infrared", "gruneisen_parameter": -0.07, "slope_cm-1_per_GPa": -1.0, "kinetic_energy_and_motion": "O 67%, Si 33%"}, {"frequency_cm-1": 404, "symmetry": "B1", "allowed_in": "Raman and infrared", "gruneisen_parameter": 0.28, "slope_cm-1_per_GPa": 4.4, "kinetic_energy_and_motion": "O 88%"}, {"frequency_cm-1": 418, "symmetry": "A1", "allowed_in": "Raman and infrared", "gruneisen_parameter": 0.66, "slope_cm-1_per_GPa": 10.7, "kinetic_energy_and_motion": "O 64%, Si 36%"}, {"frequency_cm-1": 421, "symmetry": "B2", "allowed_in": "Raman and infrared", "gruneisen_parameter": 0.6, "slope_cm-1_per_GPa": 9.8, "kinetic_energy_and_motion": "O 94%"}, {"frequency_cm-1": 425, "symmetry": "B1", "allowed_in": "Raman and infrared", "gruneisen_parameter": 0.4, "slope_cm-1_per_GPa": 6.7, "kinetic_energy_and_motion": "O 80%, Si 20%"}, {"frequency_cm-1": 429, "symmetry": "A2", "allowed_in": "Raman", "gruneisen_parameter": 0.6, "slope_cm-1_per_GPa": 10.0, "kinetic_energy_and_motion": "O 71%, Si 29%"}, {"frequency_cm-1": 429, "symmetry": "A1", "allowed_in": "Raman and infrared", "gruneisen_parameter": 0.28, "slope_cm-1_per_GPa": 4.7, "kinetic_energy_and_motion": "O 74%, Si 26%"}, {"frequency_cm-1": 437, "symmetry": "B2", "allowed_in": "Raman and infrared", "gruneisen_parameter": 0.79, "slope_cm-1_per_GPa": 13.4, "kinetic_energy_and_motion": "O 72%, Si 28%"}, {"frequency_cm-1": 438, "symmetry": "A1", "allowed_in": "Raman and infrared", "gruneisen_parameter": 1.21, "slope_cm-1_per_GPa": 20.6, "kinetic_energy_and_motion": "O 78%, Si 22%"}, {"frequency_cm-1": 444, "symmetry": "B1", "allowed_in": "Raman and infrared", "gruneisen_parameter": 0.27, "slope_cm-1_per_GPa": 4.7, "kinetic_energy_and_motion": "O 79%, Si 21%"}, {"frequency_cm-1": 449, "symmetry": "A2", "allowed_in": "Raman", "gruneisen_parameter": 0.76, "slope_cm-1_per_GPa": 13.3, "kinetic_energy_and_motion": "O 77%, Si 23%"}, {"frequency_cm-1": 454, "symmetry": "B2", "allowed_in": "Raman and infrared", "gruneisen_parameter": 0.66, "slope_cm-1_per_GPa": 11.6, "kinetic_energy_and_motion": "O 74%, Si 26%"}, {"frequency_cm-1": 457, "symmetry": "A1", "allowed_in": "Raman and infrared", "gruneisen_parameter": 0.52, "slope_cm-1_per_GPa": 9.3, "kinetic_energy_and_motion": "O 67%, Si 33%"}, {"frequency_cm-1": 458, "symmetry": "B1", "allowed_in": "Raman and infrared", "gruneisen_parameter": 0.55, "slope_cm-1_per_GPa": 9.8, "kinetic_energy_and_motion": "O 74%, Si 26%"}, {"frequency_cm-1": 467, "symmetry": "B2", "allowed_in": "Raman and infrared", "gruneisen_parameter": 0.71, "slope_cm-1_per_GPa": 13.0, "kinetic_energy_and_motion": "O 74%, Si 26%"}, {"frequency_cm-1": 522, "symmetry": "B2", "allowed_in": "Raman and infrared", "gruneisen_parameter": 0.14, "slope_cm-1_per_GPa": 2.8, "kinetic_energy_and_motion": "O 58%, Si 42%"}, {"frequency_cm-1": 533, "symmetry": "A2", "allowed_in": "Raman", "gruneisen_parameter": 0.36, "slope_cm-1_per_GPa": 7.5, "kinetic_energy_and_motion": "O 58%, Si 42%"}, {"frequency_cm-1": 543, "symmetry": "B1", "allowed_in": "Raman and infrared", "gruneisen_parameter": 0.65, "slope_cm-1_per_GPa": 13.6, "kinetic_energy_and_motion": "O 58%, Si 42%"}, {"frequency_cm-1": 553, "symmetry": "A1", "allowed_in": "Raman and infrared", "gruneisen_parameter": 0.59, "slope_cm-1_per_GPa": 12.7, "kinetic_energy_and_motion": "Si 56%, O 44%"}, {"frequency_cm-1": 569, "symmetry": "A1", "allowed_in": "Raman and infrared", "gruneisen_parameter": 0.64, "slope_cm-1_per_GPa": 14.1, "kinetic_energy_and_motion": "Si 51%, O 49%"}, {"frequency_cm-1": 635, "symmetry": "B2", "allowed_in": "Raman and infrared", "gruneisen_parameter": 0.28, "slope_cm-1_per_GPa": 6.8, "kinetic_energy_and_motion": "Si 56%, O 44%"}, {"frequency_cm-1": 689, "symmetry": "A2", "allowed_in": "Raman", "gruneisen_parameter": 0.2, "slope_cm-1_per_GPa": 5.4, "kinetic_energy_and_motion": "Si 80%, O 20%"}, {"frequency_cm-1": 710, "symmetry": "B1", "allowed_in": "Raman and infrared", "gruneisen_parameter": 0.34, "slope_cm-1_per_GPa": 9.5, "kinetic_energy_and_motion": "Si 72%, O 28%"}, {"frequency_cm-1": 748, "symmetry": "B2", "allowed_in": "Raman and infrared", "gruneisen_parameter": 0.47, "slope_cm-1_per_GPa": 13.6, "kinetic_energy_and_motion": "Si 76%, O 24%"}, {"frequency_cm-1": 749, "symmetry": "A1", "allowed_in": "Raman and infrared", "gruneisen_parameter": 0.32, "slope_cm-1_per_GPa": 9.3, "kinetic_energy_and_motion": "Si 72%, O 28%"}, {"frequency_cm-1": 752, "symmetry": "B2", "allowed_in": "Raman and infrared", "gruneisen_parameter": 0.25, "slope_cm-1_per_GPa": 7.2, "kinetic_energy_and_motion": "Si 81%, O 19%"}, {"frequency_cm-1": 775, "symmetry": "B2", "allowed_in": "Raman and infrared", "gruneisen_parameter": 0.36, "slope_cm-1_per_GPa": 10.8, "kinetic_energy_and_motion": "Si 87%; stretches Si–O"}, {"frequency_cm-1": 775, "symmetry": "A1", "allowed_in": "Raman and infrared", "gruneisen_parameter": 0.39, "slope_cm-1_per_GPa": 11.8, "kinetic_energy_and_motion": "Si 85%, O 15%; stretches Si–O"}, {"frequency_cm-1": 776, "symmetry": "B2", "allowed_in": "Raman and infrared", "gruneisen_parameter": 0.46, "slope_cm-1_per_GPa": 13.8, "kinetic_energy_and_motion": "Si 84%, O 16%; stretches Si–O"}, {"frequency_cm-1": 777, "symmetry": "B1", "allowed_in": "Raman and infrared", "gruneisen_parameter": 0.49, "slope_cm-1_per_GPa": 14.8, "kinetic_energy_and_motion": "Si 87%; stretches Si–O"}, {"frequency_cm-1": 782, "symmetry": "A2", "allowed_in": "Raman", "gruneisen_parameter": 0.29, "slope_cm-1_per_GPa": 8.9, "kinetic_energy_and_motion": "Si 89%"}, {"frequency_cm-1": 787, "symmetry": "A2", "allowed_in": "Raman", "gruneisen_parameter": 0.25, "slope_cm-1_per_GPa": 7.6, "kinetic_energy_and_motion": "Si 91%; stretches Si–O"}, {"frequency_cm-1": 794, "symmetry": "A1", "allowed_in": "Raman and infrared", "gruneisen_parameter": 0.36, "slope_cm-1_per_GPa": 11.1, "kinetic_energy_and_motion": "Si 85%, O 15%; stretches Si–O"}, {"frequency_cm-1": 798, "symmetry": "B1", "allowed_in": "Raman and infrared", "gruneisen_parameter": 0.34, "slope_cm-1_per_GPa": 10.4, "kinetic_energy_and_motion": "Si 88%"}, {"frequency_cm-1": 802, "symmetry": "A1", "allowed_in": "Raman and infrared", "gruneisen_parameter": 0.32, "slope_cm-1_per_GPa": 10.0, "kinetic_energy_and_motion": "Si 83%, O 17%"}, {"frequency_cm-1": 807, "symmetry": "B1", "allowed_in": "Raman and infrared", "gruneisen_parameter": 0.34, "slope_cm-1_per_GPa": 10.8, "kinetic_energy_and_motion": "Si 90%"}, {"frequency_cm-1": 808, "symmetry": "A2", "allowed_in": "Raman", "gruneisen_parameter": 0.64, "slope_cm-1_per_GPa": 20.0, "kinetic_energy_and_motion": "Si 83%, O 17%; stretches Si–O"}, {"frequency_cm-1": 811, "symmetry": "B2", "allowed_in": "Raman and infrared", "gruneisen_parameter": 0.68, "slope_cm-1_per_GPa": 21.3, "kinetic_energy_and_motion": "Si 83%, O 17%; stretches Si–O"}, {"frequency_cm-1": 1077, "symmetry": "A1", "allowed_in": "Raman and infrared", "gruneisen_parameter": -0.21, "slope_cm-1_per_GPa": -8.9, "kinetic_energy_and_motion": "O 78%, Si 22%; stretches Si–O"}, {"frequency_cm-1": 1077, "symmetry": "B2", "allowed_in": "Raman and infrared", "gruneisen_parameter": -0.21, "slope_cm-1_per_GPa": -9.0, "kinetic_energy_and_motion": "O 78%, Si 22%; stretches Si–O"}, {"frequency_cm-1": 1084, "symmetry": "A1", "allowed_in": "Raman and infrared", "gruneisen_parameter": -0.14, "slope_cm-1_per_GPa": -5.7, "kinetic_energy_and_motion": "O 76%, Si 24%; stretches Si–O"}, {"frequency_cm-1": 1085, "symmetry": "B1", "allowed_in": "Raman and infrared", "gruneisen_parameter": -0.15, "slope_cm-1_per_GPa": -6.2, "kinetic_energy_and_motion": "O 76%, Si 24%; stretches Si–O"}, {"frequency_cm-1": 1085, "symmetry": "A2", "allowed_in": "Raman", "gruneisen_parameter": -0.09, "slope_cm-1_per_GPa": -4.0, "kinetic_energy_and_motion": "O 77%, Si 23%; stretches Si–O"}, {"frequency_cm-1": 1086, "symmetry": "A1", "allowed_in": "Raman and infrared", "gruneisen_parameter": -0.11, "slope_cm-1_per_GPa": -4.7, "kinetic_energy_and_motion": "O 77%, Si 23%; stretches Si–O"}, {"frequency_cm-1": 1094, "symmetry": "A2", "allowed_in": "Raman", "gruneisen_parameter": 0.13, "slope_cm-1_per_GPa": 5.4, "kinetic_energy_and_motion": "O 76%, Si 24%; stretches Si–O"}, {"frequency_cm-1": 1095, "symmetry": "B2", "allowed_in": "Raman and infrared", "gruneisen_parameter": 0.02, "slope_cm-1_per_GPa": 0.9, "kinetic_energy_and_motion": "O 76%, Si 24%; stretches Si–O"}, {"frequency_cm-1": 1100, "symmetry": "B1", "allowed_in": "Raman and infrared", "gruneisen_parameter": 0.24, "slope_cm-1_per_GPa": 10.4, "kinetic_energy_and_motion": "O 76%, Si 24%; stretches Si–O"}, {"frequency_cm-1": 1100, "symmetry": "B2", "allowed_in": "Raman and infrared", "gruneisen_parameter": 0.0, "slope_cm-1_per_GPa": -0.2, "kinetic_energy_and_motion": "O 78%, Si 22%; stretches Si–O"}, {"frequency_cm-1": 1100, "symmetry": "A1", "allowed_in": "Raman and infrared", "gruneisen_parameter": 0.06, "slope_cm-1_per_GPa": 2.8, "kinetic_energy_and_motion": "O 77%, Si 23%; stretches Si–O"}, {"frequency_cm-1": 1103, "symmetry": "A2", "allowed_in": "Raman", "gruneisen_parameter": 0.1, "slope_cm-1_per_GPa": 4.2, "kinetic_energy_and_motion": "O 77%, Si 23%; stretches Si–O"}, {"frequency_cm-1": 1104, "symmetry": "B1", "allowed_in": "Raman and infrared", "gruneisen_parameter": 0.08, "slope_cm-1_per_GPa": 3.4, "kinetic_energy_and_motion": "O 77%, Si 23%; stretches Si–O"}, {"frequency_cm-1": 1161, "symmetry": "B2", "allowed_in": "Raman and infrared", "gruneisen_parameter": -0.22, "slope_cm-1_per_GPa": -10.1, "kinetic_energy_and_motion": "O 93%; stretches Si–O"}, {"frequency_cm-1": 1178, "symmetry": "B2", "allowed_in": "Raman and infrared", "gruneisen_parameter": -0.04, "slope_cm-1_per_GPa": -1.9, "kinetic_energy_and_motion": "O 91%; stretches Si–O"}, {"frequency_cm-1": 1180, "symmetry": "A2", "allowed_in": "Raman", "gruneisen_parameter": -0.23, "slope_cm-1_per_GPa": -10.3, "kinetic_energy_and_motion": "O 87%; stretches Si–O"}, {"frequency_cm-1": 1190, "symmetry": "A1", "allowed_in": "Raman and infrared", "gruneisen_parameter": -0.02, "slope_cm-1_per_GPa": -0.8, "kinetic_energy_and_motion": "O 87%; stretches Si–O"}, {"frequency_cm-1": 1191, "symmetry": "B1", "allowed_in": "Raman and infrared", "gruneisen_parameter": -0.13, "slope_cm-1_per_GPa": -5.8, "kinetic_energy_and_motion": "O 86%; stretches Si–O"}, {"frequency_cm-1": 1208, "symmetry": "B2", "allowed_in": "Raman and infrared", "gruneisen_parameter": -0.23, "slope_cm-1_per_GPa": -11.0, "kinetic_energy_and_motion": "O 78%, Si 22%; stretches Si–O"}, {"frequency_cm-1": 1223, "symmetry": "A1", "allowed_in": "Raman and infrared", "gruneisen_parameter": -0.03, "slope_cm-1_per_GPa": -1.4, "kinetic_energy_and_motion": "O 76%, Si 24%; stretches Si–O"}, {"frequency_cm-1": 1233, "symmetry": "B2", "allowed_in": "Raman and infrared", "gruneisen_parameter": 0.16, "slope_cm-1_per_GPa": 7.5, "kinetic_energy_and_motion": "O 75%, Si 25%; stretches Si–O"}, {"frequency_cm-1": 1236, "symmetry": "A1", "allowed_in": "Raman and infrared", "gruneisen_parameter": 0.19, "slope_cm-1_per_GPa": 9.0, "kinetic_energy_and_motion": "O 79%, Si 21%; stretches Si–O"}, {"frequency_cm-1": 1238, "symmetry": "A2", "allowed_in": "Raman", "gruneisen_parameter": 0.15, "slope_cm-1_per_GPa": 7.1, "kinetic_energy_and_motion": "O 73%, Si 27%; stretches Si–O"}, {"frequency_cm-1": 1239, "symmetry": "B1", "allowed_in": "Raman and infrared", "gruneisen_parameter": 0.05, "slope_cm-1_per_GPa": 2.5, "kinetic_energy_and_motion": "O 74%, Si 26%; stretches Si–O"}], "bulk_modulus_GPa": 26, "percent_change_of_axes_for_1_percent_of_volume": {"a": 0.12, "b": 0.39, "c": 0.49}}, "measured": ["Measured on SiO2 (amorphous): bulk modulus 36.5 GPa (isothermal).", "Measured on SiO2 (amorphous): bulk modulus 36.9 GPa.", "Measured on SiO2 (amorphous, fused quartz): bulk modulus 36.5 GPa."], "structure": {"cell": {"a": 14.031, "b": 17.374, "c": 5.054}, "sites": [["Si", "4a", 0, 0.1218, 0], ["Si", "4a", 0, 0.2262, 0.5], ["Si", "8b", 0.2043, 0.0487, 0.0664], ["Si", "8b", 0.2061, 0.2887, 0.5673], ["O", "4a", 0, 0.1535, 0.6996], ["O", "4a", 0, 0.1945, 0.1996], ["O", "8b", 0.0925, 0.279, 0.5477], ["O", "8b", 0.0924, 0.0692, 0.0478], ["O", "8b", 0.2288, 0.0193, 0.3607], ["O", "8b", 0.2322, 0.3767, 0.4992], ["O", "8b", 0.2414, 0.2688, 0.8633]], "relaxed_in": "r²SCAN", "starting_structure": "a calculated one from the Materials Project"}, "ground_state": {"method": "r²SCAN", "program": "dft", "energy_above_hull_meV_per_atom": 13, "magnetic_order": "none"}, "notes_on_the_results": {"notes": ["The line at 24 cm⁻¹ moves too unevenly on the two sides to have a single slope. Squeezing and stretching give Grüneisen parameters of 3.38 and −12.40. Any other figure for such a line is the mean of the two sides', and counts as no value.", "The line at 5 cm⁻¹ would turn imaginary within the range of volume, so its slope holds only close to the relaxed crystal.", "The lowest frequency is too near zero to tell whether the crystal would distort, since for such a vibration a real one under 20 cm⁻¹ can't be told from an imaginary one.", "Its harmonic spectrum, by frozen waves, has a mode of 20i cm⁻¹ at q = (1, 0, 1/2), so the crystal may distort at 0 K, and all of this is for the undistorted structure.", "The remaining notes are on the crystal's structure and ground state.", "The crystal lies 13 meV per atom above another structure of this formula, a measured one (COD 9005017) in space group P3_221."]}, "run_times": {"this_property": ["r²SCAN relaxation in a fixed cell, 6 runs (36 atoms, 72 k-points): from 36 s (3 steps) to 64 s (5 steps) on 16 vCPUs (AMD EPYC), summing to 5.0 min.", "r²SCAN DFPT Γ-point phonons with their ground state, 3 runs (36 atoms, 16 k-points): 58 to 87 s each on 16 vCPUs, summing to 3.7 min.", "Together these used 2.3 vCPU-hours."]}}